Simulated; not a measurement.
{"formula": "Ca8Pd2Au3", "space_group": "Cmmm", "property": "Bader charges", "method": {"name": "r²SCAN, with Bader's analysis of the density", "program": "our DFT code", "known_error": "In our tests on over 100 crystals, our DFT code's and VASP's mean charges of an element differed by 0.01 e in the median, and by about 0.3 e at most, in perchlorates, where our DFT code's match a calculation with all the electrons."}, "notes": ["Sites are numbered by element in the order of the structure's list, and are given only where an element's atoms differ by 0.05 e or more.", "A Bader charge is not an oxidation state: in a salt it's usually smaller, and in an alloy it also counts how the atoms share the space.", "Our own script averages the atoms' charges, and gives any maximum of the density on a bond between two like atoms of a non-metal or metalloid to those atoms.", "Electrons between the atoms, as in an electride, count as an atom's unless the density has a maximum there.", "The values leave out spin–orbit coupling."], "structure": {"cell": {"a": 10.09, "b": 14.15, "c": 5.051}, "sites": [["Ca", "4i", 0, 0.1274, 0], ["Ca", "4i", 0, 0.3749, 0], ["Ca", "8q", 0.2492, 0.1259, 0.5], ["Pd", "4j", 0, 0.2523, 0.5], ["Au", "2c", 0.5, 0, 0.5], ["Au", "4g", 0.2466, 0, 0]], "relaxed_in": "r²SCAN", "starting_structure": "a calculated one from the Alexandria database"}, "values": {"mean_charges_e": {"Ca": 1.29, "Pd": -2.3, "Au": -1.91}, "charges_of_unlike_sites_e": {"Au1": -1.51, "Au2": -2.12}, "mean_basin_volumes_Å3": {"Ca": 16.7, "Pd": 49.6, "Au": 42.6}}, "ground_state": {"method": "r²SCAN", "program": "our DFT code", "energy_above_hull_meV_per_atom": 66, "magnetic_order": "none"}, "run_times": {"this_property": ["Our DFT code, r²SCAN single point with Bader charges (13 atoms, 250 k-points): 23 s on 16 vCPUs (Intel Xeon)."]}}